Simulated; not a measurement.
{"formula": "BaSrS2", "space_group": "P4/mmm", "property": "Bader charges", "method": {"name": "r²SCAN+rVV10, with Bader's analysis of the density", "program": "our DFT code", "known_error": "In our tests on over 100 crystals, our DFT code's and VASP's mean charges of an element differed by 0.01 e in the median, and by about 0.3 e at most, in perchlorates, where our DFT code's match a calculation with all the electrons."}, "notes": ["A Bader charge is not an oxidation state: in a salt it's usually smaller, and in an alloy it also counts how the atoms share the space.", "Our own script averages the atoms' charges, and gives any maximum of the density on a bond between two like atoms of a non-metal or metalloid to those atoms.", "The remaining notes are on the crystal's structure and ground state.", "The gap in r²SCAN+rVV10 is typically 20 to 30% too narrow, by our tests."], "caution": "The crystal's structure or ground state is in some doubt; see the notes after the results.", "values": {"mean_charges_e": {"Ba": 1.44, "Sr": 1.55, "S": -1.49}, "mean_basin_volumes_Å3": {"Ba": 26.2, "Sr": 20.3, "S": 37.0}}, "structure": {"cell": {"a": 4.401, "c": 6.221}, "sites": [["Ba", "1a", 0, 0, 0], ["Sr", "1d", 0.5, 0.5, 0.5], ["S", "1b", 0, 0, 0.5], ["S", "1c", 0.5, 0.5, 0]], "relaxed_in": "r²SCAN+rVV10", "starting_structure": "a calculated one from the Open Quantum Materials Database"}, "ground_state": {"method": "r²SCAN+rVV10", "program": "our DFT code", "energy_above_hull_meV_per_atom": 36, "magnetic_order": "none"}, "notes_on_the_results": {"notes": ["The remaining notes are on the crystal's structure and ground state.", "Another structure of this formula, one from Alexandria in space group R-3m, lies 23 meV per atom below the crystal."]}, "run_times": {"this_property": ["Our DFT code, r²SCAN+rVV10 single point with Bader charges (4 atoms, 294 k-points): 11 s on 4 vCPUs (Intel Xeon)."]}}